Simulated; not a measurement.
{"formula": "BaSnF4", "space_group": "P4/nmm", "property": "band gap under pressure", "method": {"name": "r²SCAN+rVV10, from cells of slightly less and more volume with the shape and atoms relaxed, at 0 K", "program": "dft", "known_error": "In our tests of r²SCAN on nine mostly stiff crystals without moments, the gap's dE/d ln V was on average 1.0 eV from the measured one and its dE/dP 7 meV per GPa, though a soft crystal's error per GPa can be many times that."}, "notes": ["Its molecules, chains or layers are only weakly bound to one another, so the modulus, and any slope per GPa, is rough.", "The slopes leave out spin–orbit coupling, which can change them.", "The remaining notes are on the crystal's structure and ground state.", "The gap of a halide in r²SCAN+rVV10 is typically 25 to 35% too narrow, by our tests."], "structure": {"origin_choice": 2, "cell": {"a": 4.307, "c": 10.822}, "sites": [["Ba", "2c", 0.25, 0.25, 0.1367], ["Sn", "2c", 0.25, 0.25, 0.6199], ["F", "2a", 0.75, 0.25, 0], ["F", "2c", 0.25, 0.25, 0.8116], ["F", "4f", 0.75, 0.25, 0.3186]], "relaxed_in": "r²SCAN+rVV10", "starting_structure": "a calculated one from the Materials Project"}, "values": {"gap_slope_with_pressure_meV_per_GPa": -130, "gap_slope_with_log_volume_eV": 4.32, "least_direct_gap_slope_with_log_volume_eV": 2.29, "hydrostatic_bulk_modulus_GPa": 33.1}, "ground_state": {"method": "r²SCAN+rVV10", "program": "dft", "energy_above_hull_meV_per_atom": 0, "band_gap_eV": 3.79, "band_gap_with_spin_orbit_eV": 3.77, "magnetic_order": "none"}, "notes_on_the_results": {"notes": ["With 2% less and more volume (steps of 0.02 in ln V), and the shape and atoms relaxed, the pressure changes by +0.74 and −0.59 GPa, which is a bulk modulus of 33.1 GPa. Each 1% of volume changes a by 0.13% and c by 0.74%.", "The r²SCAN+rVV10 gap changes by −83 meV when squeezed and by +90 meV when stretched, so dE/d ln V is 4.32 eV and dE/dP is −130.4 meV per GPa.", "The least direct gap changes by −43 meV when squeezed and by +49 meV when stretched, so its dE/d ln V is 2.29 eV and its dE/dP is −69.1 meV per GPa."]}, "run_times": {"this_property": ["r²SCAN+rVV10 relaxation in a fixed cell, 5 runs (12 atoms, 196 k-points): from 5 s (1 step) to 12 s (5 steps) on 16 vCPUs (AMD EPYC), summing to 41 s.", "r²SCAN+rVV10 single point with band energies, 3 runs (12 atoms, 64 k-points, bands at 32 k-points): 11 to 13 s each on 4 vCPUs (AMD EPYC), summing to 35 s.", "Together these used 13 vCPU-minutes."]}}